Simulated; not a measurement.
{"property": "XPS core-level shifts at a defect", "host": "germanium", "formula": "Ge", "space_group": "Fd-3m", "defect": "an interstitial H", "symbol": "H_i(-1)", "charge": -1, "series": ["Core-level shifts of the host's atoms around an interstitial guest in germanium"], "method": "Every value is calculated by DFT, and not measured, in the plane-wave PAW program VASP 6.6.1. The cell has 216 sites, on the measured lattice (at 298 K, doi:10.1107/S0021889875010965), with one mean-value k-point, a cutoff of 410 eV, a finer grid for the density than usual and the PAW files Ge_GW and H. The Ge that gets a hole has Ge_d_GW instead, whose d shell is in the valence, both with the hole and without, but not in the relaxation or the table of atoms. The start is the lowest state of this charge in an earlier search of many sites, shapes and spins, in r²SCAN and HSE06. Its relaxation is in the meta-GGA r²SCAN, as a closed shell. That state's bonds, charges and core levels are used to choose at most three atoms, within 5.5 Å of the defect. On that structure, r²SCAN, the screened hybrid HSE06 and the GGA PBEsol give each one's binding energy as the difference of two total energies (ΔSCF), without and with a whole core hole. Its electron leaves the cell, the valence electrons relax, and the atoms and the other core electrons are held. The hole has no spin, and there is no spin–orbit coupling. Such an energy holds a constant of the PAW file, so only its shift is given, from a reference in the same supercell. Our own code aligns each cell with the perfect one by its far atoms' core levels, and takes out the potential of a charged defect's images, as Kumagai and Oba's point charges (Phys. Rev. B 89, 195205) in the crystal's calculated static permittivity. Bader charges are from critic2, with the smooth valence density summed in the whole density's basins, so they can differ from all-electron ones. The warm-ups start from neutral atoms' density, which in a charged cell draws a harmless warning from VASP's mixer (BRMIX).", "definitions": "A positive shift is to a higher binding energy. It's that between two peaks of one sample, with one Fermi level, in the limit of few defects. A defect that moves the Fermi level also moves all the peaks together, which isn't counted. A charged defect's own potential is counted, with no screening by free carriers or by a nearby defect of the other sign. The initial-state part is from the Kohn–Sham core level in the ground state, and the screening part is the rest, which is negative where the electrons screen the hole better than at the reference. The final state is the one that an SCF with a closed shell reached, and there are no satellites, widths or intensities. Few atoms lie beside a dilute defect, so a shift doesn't show that its peak could be seen. A small v is a vacancy.", "lab_check": "This method missed its lab check, whose mark was a mean miss of 25%. On 36 shifts of a host's atom with one or two known bonds changed, r²SCAN's mean miss was 0.63 eV, or 56% of the measured shifts' mean size (59% in HSE06 and 52% in PBEsol). Of the 34 that were measured at 0.3 eV or more, it gave 33 the right sign and 1 almost no shift, but it gave the smaller shift of Si–H in silicon the wrong sign. All are lines of O, C, Si, Ge or As, so no metal's line was checked, and none was measured at a lone defect in a bulk crystal. They are of the same bond at a surface, at an interface or in a film, where its strain, screening and charge differ. Our shift was too large in 13 of the 14 where our defect was charged (mostly O–H), and too small in 15 of the 22 where it was neutral. On 6 shifts between two forms of a guest, mostly in heavily doped or implanted samples, r²SCAN's mean miss was 2.55 eV (89%), with every sign right. Most of that miss is from two shifts in SiO₂ between forms of opposite charge, which it made about 2.5 times too large.", "known_error": "In our tests in r²SCAN, a cell about twice as large moved 35 shifts at 16 charged defects by a mean 0.02 eV (1.5% of their mean size) and at most 0.08, and 12 shifts at 6 neutral ones by a mean 0.04 eV (6%) and at most 0.15, at a deep defect in silicon. A cutoff of 600 eV with harder PAW files for the light elements moved 20 shifts by a mean 0.01 eV (0.7%). Like atoms' core levels in the perfect cells differ by up to 0.04 eV, and mostly by under 0.01, so a shift of under 0.1 eV means little. Searching 61 defects again, with three times the random moves, found a lower state at 7 of their 183 stable charges (4%).", "notes": ["H has no core level.", "With one k-point, atoms that should be alike beside a deep defect in silicon can differ in their places and shifts, and the most shifted of them is the one given. This host's narrow gap probably gives it the same error."], "lines": [{"line": "Ge 2p", "atom": "Ge2", "which": "the Ge whose bonds the defect changes most, or one of several such, which is on or near a site of its own, 1.7 Å from the nearest part of the defect", "neighbours_in_r²SCAN": "1 H at 1.66 Å and 4 Ge at 2.43 to 2.74 Å", "Bader_charge_in_r²SCAN_e": 0.27, "against": "the line of Ge in the perfect crystal", "shift_eV": {"r²SCAN": -0.48, "HSE06": -0.48, "PBEsol": -0.44}, "agreement_between_methods": "The three methods agree on the sign. They span 0.04 eV, or 9% of their mean size.", "parts_in_r²SCAN_eV": {"initial_state": -0.53, "screening": 0.05}, "alignment_and_images_included_in_r²SCAN_eV": -0.14, "reference_sites_in_r²SCAN": [{"neighbours": "4 Ge at 2.45 Å", "Bader_charge_e": 0.0}]}], "structure_in_r²SCAN": {"shape": "One H lies between the sites, with 1 Ge at 1.66 Å.", "largest_force_eV_per_Å": 0.03, "triplet_above_the_closed_shell_at_this_structure_and_k_point_eV": 0.71, "primitive_cell_Å": ["0.0000 2.8289 -2.8289", "-2.8285 -2.8288 0.0000", "0.0000 2.8289 2.8289"], "supercell_matrix": [[3, 6, 3], [3, 0, 3], [3, 0, -3]], "nearest_image_Å": 17}, "run_times": ["r²SCAN relaxation in VASP, with core levels and a triplet's single point (217 atoms): 1,097 s on 16 vCPUs (Intel Xeon).", "r²SCAN relaxation of the perfect cell in VASP, with core levels (216 atoms): 403 s on 16 vCPUs (AMD EPYC).", "r²SCAN single point in VASP, and its Bader charges in critic2, 2 runs (216 to 217 atoms): 846 to 897 s each on 16 vCPUs (AMD EPYC).", "r²SCAN single points without a core hole and with each, in VASP, from a semilocal warm-up, 2 runs (216 to 217 atoms): 669 to 1,184 s each on 16 vCPUs (AMD EPYC).", "HSE06 single point without a core hole, in VASP, from a semilocal warm-up, 3 runs (216 to 217 atoms): 1,335 to 2,565 s each on 16 vCPUs (AMD EPYC, Intel Xeon).", "HSE06 single point with a core hole, in VASP, from a semilocal warm-up, 2 runs (216 to 217 atoms): 1,901 to 1,995 s each on 16 vCPUs (AMD EPYC, Intel Xeon).", "PBEsol single points without a core hole and with each, in VASP, from a semilocal warm-up, 2 runs (216 to 217 atoms): 379 to 613 s each on 16 vCPUs (AMD EPYC).", "PBEsol single point without a core hole, in VASP, from a semilocal warm-up (216 atoms): 180 s on 16 vCPUs (AMD EPYC)."]}